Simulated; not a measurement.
{"fragment": "cyclo[CH2CH2CHCHCH]", "formula": "C5H7", "face": "CoSi(100)", "about": "Part of a network of reactions for the thermal atomic layer deposition of CoSi on itself. The slab was cut from the crystal at rev-vdW-DF2's lattice (a = 4.419 Å), and is 7.5 Å thick, with its lowest 50% of atoms held and Co and Si outermost. In rev-vdW-DF2 it had the lowest surface energy, by only 1 to 3%, of 29 endings of 6 low-index faces that aren't polar, each in its smallest cell, at chemical potentials midway between those of the film's equilibria with its two neighbouring solids. In rev-vdW-DF2's tests of this slab with Cl, CO and an adatom, a finer k-mesh than the energies' moved an energy of adsorption by up to 0.008 eV (0.5%), a wider cell (where the site was the same) by 0.005 eV (0.3%), and more held layers by 0.01 eV (0.7%), where the percentages are of those energies' mean size. The clean slab has no moment in rev-vdW-DF2, but r²SCAN+rVV10 has a magnetic state that is 20 meV an atom lower, which isn't used.", "method": "Plane-wave PAW DFT. rev-vdW-DF2 made the structures and vibrations, from starts that learned potentials proposed, and r²SCAN+rVV10, optB88-vdW and RPBE are single points on those structures. optB88-vdW is close kin to rev-vdW-DF2, so their agreement shows little, and RPBE has no dispersion, so it binds large fragments too weakly. A star marks what is adsorbed. Each fragment is alone in its cell on a clean face, where a film that grows is crowded and rough. Energies are electronic, with no zero-point energy unless they say so. The slab is Co48Si48, with its lowest 48 atoms held, in a cell of 1.17 nm² by 25 Å, with a dipole correction. Its k-mesh is 2×2 shifted for structures and 3×3 for energies, which are extrapolated from a Gaussian smearing of 0.2 eV. Each energy had a search for lower electronic states. rev-vdW-DF2's also tested for a magnet, and the other methods have spin only where it found one. Free molecules and solids were relaxed in rev-vdW-DF2 too, in cells and meshes of their own, and each method has one cutoff for them and the slab. Atoms count as bonded within 1.22 times the sum of their covalent radii plus 0.1 Å, and hollows of different stacking aren't told apart. Wavenumbers are with the slab held still, so by the reduced mass the stretch of a bond to one of its atoms is too low, by up to about half where that atom is much the lighter.", "search": "The learned potential PET-MAD relaxed 112 starts, which were made by docking it at random sites. It then tried 96 changes to the lowest. Another learned potential relaxed 144 more starts. DFT relaxed 5 of the proposed structures.", "known_errors": ["Against 9 binding energies of H, O and small molecules on Ru, Rh and Ir, derived from measurements, the mean absolute error was 0.33 eV (29% of the mean size) in rev-vdW-DF2, 0.49 (43%) in r²SCAN+rVV10, 0.33 (29%) in optB88-vdW and 0.29 (25%) in RPBE. In rev-vdW-DF2, all of them were too strong. RPBE's error is mostly that of NH₃ and two alkanes, which it binds too weakly or not at all. In rev-vdW-DF2, 7 differences between them of over 0.2 eV (0.61 on average) were 25% off, and 100% had the right sign. So rev-vdW-DF2 missed our pass mark (0.2 eV and 25%, with differences under 50% off and 85% right in sign). Trends between faces are barely tested. No measured case had a halogen, a precursor or a large ligand, or was on Mo or a compound.", "A random 75 early fragments were searched again, about three times as hard and from another seed. In rev-vdW-DF2 that found a state over 0.1 eV lower (3% of a mean formation energy) in 6 of them, by at most 0.8 eV. The larger ones among them had had about 50 to 65 starts on PET-MAD, where later ones have 112."], "first_starts_that_became_something_else_on_PET-MAD": {"[CH]1[CH]2[CH2][CH2][CH]12*": 1, "cyclo[CCHCH2CH2CH]* + H*": 1}, "formation_energy_eV": {"reaction": "5 CH4(g) → cyclo[CH2CH2CHCHCH]* + 6.5 H2(g)", "rev-vdW-DF2": 3.81, "r²SCAN+rVV10": 4.31, "optB88-vdW": 3.82, "RPBE": 5.48, "range": "1.67 eV, 38% of their mean size (0.50 eV without RPBE)", "signs": "agree"}, "in_rev-vdW-DF2": {"bonded": "C to 1 Co (×2); C to 1 Si", "bonds_to_the_slab_Å": {"C1–Co(s)": [2.08], "C3–Co(s)": [2.15], "C11–Si(s)": [1.94]}, "own_bonds_Å": {"C1–C3": 1.41, "C3–C5": 1.52, "C5–C8": 1.56, "C1–C11": 1.52, "C8–C11": 1.55}, "bader_charge_e": -0.69, "bader_charges_e": {"C1": -0.14, "C3": -0.13, "C5": 0.03, "C8": 0.04, "C11": -0.57}, "work_function_eV": {"clean": 4.79, "with_it": 4.33}, "d_band_centre_of_the_bonded_atoms_when_clean_eV": -1.05, "largest_move_of_a_slab_atom_Å": 0.18, "poses_and_their_eV_above_it_on_the_structures_mesh": [["C to 1 Co (×2); C to 1 Si", 0.0], ["C to 1 Co (×2); C to 1 Si", 0.09], ["C to 1 Co (×2); C to 1 Co and 1 Si", 0.32], ["C to 1 Co (×2); C to 1 Co and 1 Si", 0.38]], "structure_Å": "C1 0.00 0.00 1.96; H2 0.66 0.86 2.11; C3 0.39 -1.34 2.16; H4 1.41 -1.58 2.50; C5 -0.78 -2.17 2.67; H6 -0.99 -3.05 2.04; H7 -0.54 -2.55 3.67; C8 -1.99 -1.18 2.72; H9 -2.88 -1.60 2.23; H10 -2.26 -0.98 3.77; C11 -1.51 0.14 2.06; H12 -1.84 1.04 2.61; Co(s) 0.45 -0.78 0.09; Si(s) -1.77 0.32 0.15"}, "run_times": ["a search for a fragment's poses with the learned potential PET-MAD (108 atoms): 922 s on 16 vCPUs (AMD EPYC).", "relaxations with a learned potential, and not DFT (108 atoms): 21 s on one shared H100.", "rev-vdW-DF2 relaxation of a slab, 6 runs (96 to 108 atoms): 26 to 254 s each on 16 vCPUs (AMD EPYC).", "rev-vdW-DF2 single point on a slab, with a search for lower electronic states, 3 runs (96 to 108 atoms): 18 to 589 s each on 16 vCPUs (AMD EPYC).", "r²SCAN+rVV10 single point on a slab, with a search for lower electronic states, 2 runs (96 to 108 atoms): 173 to 229 s each on 16 vCPUs (AMD EPYC).", "optB88-vdW single point on a slab, with a search for lower electronic states, 2 runs (96 to 108 atoms): 42 to 86 s each on 16 vCPUs (AMD EPYC).", "RPBE single point on a slab, with a search for lower electronic states, 2 runs (96 to 108 atoms): 36 to 72 s each on 16 vCPUs (AMD EPYC).", "rev-vdW-DF2 force constants of an adsorbate by finite differences in the DFT code, 2 runs (108 atoms): 874 to 1,133 s each on 16 vCPUs (AMD EPYC)."]}